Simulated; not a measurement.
{"formula": "InVTe2O8", "space_group": "P2_1/c", "property": "refractive index and optical absorption", "method": {"name": "r²SCAN+rVV10 by independent particles, moved to HSE06's gap, without excitons, local fields, phonons or spin–orbit coupling", "program": "dft", "known_error": "In our tests on 54 crystals with direct gaps over 1.2 eV, it missed the refractive index measured below the gap by 3% on average, while Abbe numbers were about a quarter too high, and absorption near the edge was often only half the measured."}, "notes": ["Local fields would lower the index and the absorption most for light polarised perpendicular to its layers. In our tests on four layered semiconductors, that index less the one within the layers was 0.2 to 0.6 too high, so a large birefringence may be half the real one, and a small one many times too small or of the wrong sign. If p, d or f levels of Te form a band edge, spin–orbit coupling mixes them, which can brighten a weak or forbidden transition, though not one that parity forbids, and can shrink the spread between polarisations.", "The onsets share the error of HSE06's gap. In our tests on 35 oxides of early transition metals to which it gave over 4 eV, HSE06's gap was always wider than the measured one, mostly an edge of absorption, by 1.0 eV on average.", "Coordinates of k are in the reciprocal axes of the conventional cell.", "The remaining notes are on the crystal's structure and ground state.", "In our tests on thirteen oxides of pentavalent V, the gap in r²SCAN was from 13% narrower than the measured one to 30% wider, and more often wider."], "values": {"refractive_index_at_long_wavelengths": 2.11, "electronic_permittivity": 4.46, "refractive_index_at_589_nm": 2.18, "refractive_index_at_589_nm_by_polarisation": {"along b": 2.12, "at 43° from c": 2.15, "at 21° from a": 2.26}, "birefringence_at_long_wavelengths": 0.126, "birefringence_at_589_nm": 0.144, "abbe_number": 23, "onset_of_direct_absorption_at_1_per_μm_eV": 4.1, "onset_above_band_gap_eV": 0.02, "onset_of_direct_absorption_at_10_per_μm_eV": 4.57, "direct_absorption_at_589_nm_per_μm": 0, "efficiency_of_an_ideal_solar_cell_0.5_μm_thick_by_direct_absorption_percent": 0.0}, "structure": {"cell": {"a": 7.831, "b": 5.122, "c": 17.894, "beta": 112.01}, "sites": [["In", "4e", 0.0231, 0.2216, 0.1748], ["V", "4e", 0.2879, 0.2029, 0.4265], ["Te", "4e", 0.2049, 0.6505, 0.0669], ["Te", "4e", 0.3525, 0.7359, 0.2796], ["O", "4e", 0.0323, 0.1096, 0.5678], ["O", "4e", 0.0985, 0.1075, 0.904], ["O", "4e", 0.1173, 0.5639, 0.2516], ["O", "4e", 0.2426, 0.5687, 0.8597], ["O", "4e", 0.274, 0.0302, 0.2143], ["O", "4e", 0.3443, 0.0845, 0.5284], ["O", "4e", 0.3592, 0.5587, 0.176], ["O", "4e", 0.4524, 0.1257, 0.9169]], "relaxed_in": "r²SCAN+rVV10", "starting_structure": "a measured one from the Crystallography Open Database"}, "ground_state": {"method": "r²SCAN+rVV10", "program": "dft", "energy_above_hull_meV_per_atom": 0, "magnetic_order": "none"}, "notes_on_the_results": {"notes": ["Every transition is moved up by 1.01 eV, which makes the least direct gap 4.10 eV, as in HSE06. That is also its band gap, to within 0.02 eV.", "The transition across r²SCAN+rVV10's least direct gap, at a point near k = (0.45, 0, −0.38), is weak: its Kane energy 2|p|²/m is 0.37 eV, as a mean over polarisations. Several states lie at each end, and the Kane energy is summed over those at one end. The first transition at that point whose mean Kane energy is 1 eV or more lies 1.24 eV higher.", "Some polarisation reaches 1 per μm at 4.10 eV, and at 4.36 eV all of them do, a spread of 0.26 eV. The first polarisation lies at 30° from a and the last along b, 90° apart.", "Up to 11 eV, the mean ε₂, smoothed, has peaks of 2.1 at 4.7 eV and 6.6 at 7.6 eV."]}, "run_times": {"this_property": ["HSE06 single point with band energies (48 atoms, 8 k-points, bands at 6 k-points): 2.0 min on 16 vCPUs (AMD EPYC).", "r²SCAN+rVV10 single point with independent-particle optics, 2 runs (48 atoms, 30 k-points): 49 s (1 k-point for the optics, 95 empty bands) and 21 min (162 empty bands) on 16 vCPUs (AMD EPYC).", "Together these used 6.3 vCPU-hours."]}}